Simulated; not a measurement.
{"formula": "KUVO6", "space_group": "P2_1/c", "property": "electric field gradients and quadrupole couplings", "method": {"name": "r²SCAN", "program": "dft", "known_error": "In our tests on 74 crystals, 83 quadrupole couplings of various elements lay typically 10% from the measured ones, and within 25% four times in five, though small ones can be far off."}, "notes": ["The gradients are for atoms at rest. Vzz is the tensor's principal value of largest size. A coupling is the size of eQVzz/h, for the isotope's tabulated quadrupole moment Q (Stone, IAEA, INDC(NDS)-0833, 2021). A site's number counts its element's sites in the structure's order. The gradients are calculated with harder PAW data than usual, which can change the gradients at elements other than U by about a tenth.", "Spin–orbit coupling is left out, which can move the gradients at and beside U. In our tests it moved some heavy elements' by next to nothing, and Bi's in Bi₂Se₃ by over half.", "The remaining notes are on the crystal's structure and ground state.", "Where empty 5f levels set the gap, that in r²SCAN can be far narrower than a hybrid functional's, and we haven't tested it against measurement.", "With spin–orbit coupling a gap in r²SCAN is usually too narrow, so it needn't be nearer the real one than the gap without."], "caution": "Some of these results are doubtful; see the notes after them.", "structure": {"cell": {"a": 6.705, "b": 8.347, "c": 10.482, "beta": 102.4}, "sites": [["K", "4e", 0.0354, 0.2103, 0.3414], ["U", "4e", 0.4862, 0.0217, 0.1805], ["V", "4e", 0.3805, 0.6464, 0.9477], ["O", "4e", 0.1426, 0.6276, 0.9488], ["O", "4e", 0.2195, 0.074, 0.135], ["O", "4e", 0.2466, 0.0306, 0.7722], ["O", "4e", 0.4014, 0.7088, 0.7845], ["O", "4e", 0.4588, 0.0617, 0.3951], ["O", "4e", 0.4572, 0.6561, 0.5058]], "relaxed_in": "r²SCAN", "starting_structure": "a calculated one from the Materials Project"}, "values": {"sites": {"K": {"Vzz_1e21_V_per_m2": -1.7, "asymmetry": 0.45, "isotope": "39K", "quadrupole_coupling_size_MHz": 2.48, "highest_NQR_line_MHz": 1.28}, "U": {"Vzz_1e21_V_per_m2": 91.5, "asymmetry": 0.23, "Vzz_axis": "towards a neighbouring O"}, "V": {"Vzz_1e21_V_per_m2": -1.26, "asymmetry": 0.57, "isotope": "51V", "quadrupole_coupling_size_MHz": 1.59, "highest_NQR_line_MHz": 0.329}, "O1": {"Vzz_1e21_V_per_m2": 0.47, "asymmetry": 0.94, "isotope": "17O", "quadrupole_coupling_size_MHz": 0.292, "highest_NQR_line_MHz": 0.078}, "O2": {"Vzz_1e21_V_per_m2": 0.89, "asymmetry": 0.49, "isotope": "17O", "quadrupole_coupling_size_MHz": 0.551, "highest_NQR_line_MHz": 0.159}, "O3": {"Vzz_1e21_V_per_m2": 1.02, "asymmetry": 0.28, "isotope": "17O", "quadrupole_coupling_size_MHz": 0.632, "highest_NQR_line_MHz": 0.187}, "O4": {"Vzz_1e21_V_per_m2": -4.19, "asymmetry": 0.28, "isotope": "17O", "quadrupole_coupling_size_MHz": 2.6, "highest_NQR_line_MHz": 0.767}, "O5": {"Vzz_1e21_V_per_m2": -3.9, "asymmetry": 0.4, "isotope": "17O", "quadrupole_coupling_size_MHz": 2.41, "highest_NQR_line_MHz": 0.703}, "O6": {"Vzz_1e21_V_per_m2": -4.49, "asymmetry": 0.23, "isotope": "17O", "quadrupole_coupling_size_MHz": 2.78, "highest_NQR_line_MHz": 0.824}}}, "ground_state": {"method": "r²SCAN", "program": "dft", "energy_above_hull_meV_per_atom": 0, "magnetic_order": "none"}, "notes_on_the_results": {"notes": ["Where the asymmetry is near 1, Vzz's sign and axis say little.", "The remaining notes are on the crystal's structure and ground state.", "The ground state's band edges weren't searched for again with spin–orbit coupling, so its gap with that may be too wide."]}, "run_times": {"this_property": ["r²SCAN single point with electric field gradients (36 atoms, 72 k-points, 800 eV cutoff): 70 s on 16 vCPUs (AMD EPYC)."]}}